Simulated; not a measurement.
{"formula": "ZnHfN2", "space_group": "P3m1", "property": "Seebeck coefficient against doping and temperature", "of": {"carriers": "holes"}, "method": {"name": "Boltzmann equation at a constant relaxation time, on r²SCAN's bands with spin–orbit coupling", "program": "The DFT code and BoltzTraP2 26.3.1"}, "notes": ["BoltzTraP2 interpolated the bands from 613 k-points that symmetry leaves distinct, and misses further points near the edges by about 1 meV.", "Each mass is that of one parabolic band with as many holes and the same conductivity or Seebeck coefficient.", "The values without an axis are for grains of all orientations side by side.", "While one sign of carrier conducts, the coefficient depends on how the relaxation time changes with energy, and not on its length. The second set of values has scattering in proportion to the density of states, which in doped crystals missed measurements by more, nearly always falling short, and sometimes had the wrong sign.", "Doping only moves the Fermi level in the static crystal's bands, which is crude at 10²¹ per cm³. Phonon drag and polarons are left out, and whether the crystal can be so doped or so heated isn't calculated.", "The remaining notes are on the crystal's structure and ground state.", "The gap in r²SCAN is typically 20 to 30% too narrow, by our tests."], "caution": "Some of these results are doubtful; see the notes after them.", "values": {"net_doping_per_cm3": [1e+18, 1e+19, 1e+20, 1e+21], "seebeck_coefficient_microvolt_per_K": {"300 K": [472, 284, 139, 47], "600 K": [604, 408, 225, 101], "900 K": [686, 488, 298, 153]}, "seebeck_coefficient_with_scattering_by_density_of_states_microvolt_per_K": {"300 K": [374, 189, 77, -27], "600 K": [504, 309, 142, 6], "900 K": [577, 380, 194, 43]}, "seebeck_coefficient_by_axis_microvolt_per_K": {"a": {"300 K": [471, 283, 139, 37], "600 K": [600, 404, 221, 88], "900 K": [676, 479, 288, 139]}, "c": {"300 K": [479, 289, 136, 96], "600 K": [623, 428, 249, 155], "900 K": [734, 537, 349, 201]}}, "conductivity_over_relaxation_time_1e18_per_ohm_m_s": {"300 K": [0.043, 0.42, 4.0, 33], "600 K": [0.039, 0.39, 3.8, 31], "900 K": [0.035, 0.35, 3.4, 29]}, "conductivity_over_relaxation_time_by_axis_1e18_per_ohm_m_s": {"a": {"300 K": [0.056, 0.55, 5.2, 41], "600 K": [0.051, 0.51, 4.9, 37], "900 K": [0.044, 0.44, 4.3, 34]}, "c": {"300 K": [0.017, 0.17, 1.6, 17], "600 K": [0.017, 0.17, 1.7, 18], "900 K": [0.017, 0.17, 1.8, 19]}}, "fermi_level_below_the_valence_band_top_eV": {"300 K": [-0.07, -0.01, 0.08, 0.29], "600 K": [-0.21, -0.09, 0.05, 0.26], "900 K": [-0.39, -0.21, -0.02, 0.22]}, "conductivity_mass_in_electron_masses": {"300 K": [0.65, 0.67, 0.71, 0.85], "600 K": [0.71, 0.72, 0.73, 0.91], "900 K": [0.8, 0.8, 0.82, 0.98]}, "seebeck_mass_in_electron_masses": {"300 K": [0.85, 0.89, 1.2, 1.6], "600 K": [1.2, 1.2, 1.3, 1.8], "900 K": [1.5, 1.5, 1.6, 2.1]}, "highest_power_factor_over_relaxation_time_1e10_W_per_m_K2_s": {"300 K": 8.4, "600 K": 32, "900 K": 67}, "doping_at_that_power_factor_per_cm3": {"300 K": 2e+20, "600 K": 1e+21, "900 K": 1e+21}, "seebeck_coefficient_at_that_power_factor_microvolt_per_K": {"300 K": 104, "600 K": 101, "900 K": 153}, "gap_of_these_bands_eV": 2.6}, "structure": {"cell": {"a": 3.246, "c": 5.281}, "sites": [["Zn", "1a", 0, 0, 0], ["Hf", "1b", "1/3", "2/3", 0.4493], ["N", "1a", 0, 0, 0.6345], ["N", "1c", "2/3", "1/3", 0.1946]], "relaxed_in": "r²SCAN", "starting_structure": "a calculated one from the Materials Project"}, "ground_state": {"method": "r²SCAN", "program": "dft", "energy_above_hull_meV_per_atom": 0, "magnetic_order": "none"}, "notes_on_the_results": {"notes": ["The bands have a gap of 2.60 eV, against a gap of 2.64 eV without spin–orbit coupling.", "Within 0.3 eV of their top, the valence bands have maxima at Γ (one valley) and at Γ (one valley, 0.07 eV lower).", "The highest power factor is sought among the dopings of 10¹⁷ to 10²¹ per cm³ that give the coefficient the carriers' own sign, and leave the Fermi level within 0.5 eV of the gap. At 600 and 900 K it is still rising at one of those limits.", "The remaining notes are on the crystal's structure and ground state.", "Learned potentials relaxed some other structures of this formula and put them higher, and DFT didn't calculate them, so one may still be lower."], "on_the_method": {"known_error": "In our only tests with gaps over 1 eV in r²SCAN, on three oxides and TiCoSb, whose gaps reach 2.2 eV, it fell short of all 14 measured coefficients, typically by a third."}}, "run_times": {"this_property": ["r²SCAN+SOC single point with band energies (4 atoms, 240 k-points, bands at 101 k-points): 18 s on 4 vCPUs (AMD EPYC).", "r²SCAN+SOC single point with band energies, 2 runs (4 atoms, 240 k-points): 13 s (bands at 293 k-points) and 14 s (bands at 259 k-points) on 16 vCPUs (AMD EPYC).", "BoltzTraP2, band interpolation and Boltzmann transport (4 atoms, 10 bands, 613 irreducible k-points): 16 s on 4 vCPUs (Intel Xeon).", "BoltzTraP2, band interpolation and search for valleys (4 atoms, 10 bands, 613 irreducible k-points): 11 s on 4 vCPUs (Intel Xeon).", "Together these used 10 vCPU-minutes."]}}